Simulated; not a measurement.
{"title": "Selective deposition: binding and first reactions of HfI₄ [hafnium tetraiodide] on methylated amorphous SiO₂ (a model of SiOCH), with 2.8 Si–CH₃ and 1.4 OH per nm²", "notation": "A star marks what is bound to the surface.", "series": [{"series": "Selective deposition: HfI₄ [hafnium tetraiodide] on each surface", "what_changes": "the surface"}, {"series": "Selective deposition: each precursor on methylated amorphous SiO₂ (a model of SiOCH), with 2.8 Si–CH₃ and 1.4 OH per nm²", "what_changes": "the precursor"}], "method": {"slab": "The slab was cut from a glass that the learned potential PET-MAD-S 1.6 quenched from the melt, and that r²SCAN+rVV10 relaxed to zero stress. Its lower part is held, and the cut bonds there are capped with H or OH. That potential chose which silanols to condense, and CH₃ then took the place of four of the six OH that were left. One OH lies in the open, and the other is sheltered, on a Si that also bears a CH₃. r²SCAN+rVV10 relaxed that, and found none of a learned potential's annealed forms lower. For this record DFT relaxed all but the 34 held atoms of the slab's 109 (Si₂₉C₄H₂₀O₅₆), in a periodic cell of 12.05 by 12.04 Å at 91° (1.45 nm²) that is 30 Å high.", "dft": "Plane-wave PAW DFT, with a cutoff of 540 eV (around which the plane waves fade out), the Γ point alone, Gaussian smearing of 0.01 eV and a dipole correction. Each gas is one molecule in a box, at the same cutoff. Structures were converged on r²SCAN+rVV10's own forces, to 0.03 eV/Å unless a doubt says otherwise, by our optimiser, in which a learned potential only chooses the next point. Each energy is then a single point with a search for lower electronic states, magnetic ones included. The values in HSE06-D3(BJ), optB88-vdW, rev-vdW-DF2 and ωB97M-V are such single points on r²SCAN+rVV10's structures, and not those methods' own minima or saddles.", "search_for_poses": "Poses of the whole molecule were proposed by the learned potential PET-MAD-S 1.6.0 and another learned potential, from 208 starts and by brief heating. DFT relaxed 7 of the lowest. The bound state is the lowest that stayed whole, of those and of the reactions' own starts, and a lower one may exist.", "search_for_reactions": "The sorts of reaction were chosen by rule, from the molecule's groups and the face's sites. Each was searched with the potential PET-MAD (PET-MAD-S 1.6, learned from r²SCAN without spin), with D3(BJ) added, from many docked starts at a few sites of each kind and from the lowest poses, by climbing from half-made bonds and by driving them. A second search with a learned potential proposed further paths. DFT followed the likeliest paths of the likeliest sorts, going by their tops and by how firmly their products are held. A product is its own path's, and a lower one may lie at another site. A saddle has a negative curvature in DFT, and was followed down on both sides. No barrier was searched for between the gas, the bound state and a path's own start. A lower path, or another reaction altogether, may exist.", "warnings": "The optimiser's points go through the program's interface for dynamics, which can warn of a trajectory's energy whenever the search jumps to an unrelated structure. A real change of electronic state at a given structure shows against its single point, and is then listed as a doubt.", "states": "All of these are r²SCAN+rVV10's, unless a key names another method. An atom's number is its place in the cell, and a bonded neighbour is any atom within about 1.3 times the sum of the covalent radii, which at a saddle can be a mere contact. Energies count from the surface before the step, with any arriving gas far away. An imaginary wavenumber is from DFT's curvature along a direction that the optimiser's model gave, so its size is a lower limit. A slab's gap and edges are those of the whole thin slab at its k-points, surface states and underside included, so they aren't the material's own. Where a molecule has no bound empty level, its LUMO is a state of its box. The dipole is the whole cell's, and is positive where its positive end is on top. Lists of vibrations hold the other atoms still, and so can give a smaller imaginary one. Positions are those of the molecule and the atoms that hold it, with the vacuum along +z."}, "known_errors": ["This method's transition states missed our check against measurements: r²SCAN+rVV10 put 18 of 19, mostly of small molecules on silicon and metals, lower against the gas than experiments do, and was off by 0.38 eV on average (76% of their mean size, or 3.7 decades in a rate at 250 °C), and rev-vdW-DF2 by 0.30 eV (59%). A second check judged r²SCAN+rVV10's mean errors by pass marks that we fixed beforehand. Its measurements are mostly of small molecules, and its desorptions mostly of weakly bound ones, near 200 K. The 55 free-energy barriers to desorption from metals were 22% off, mostly too high, which passes, but is no better than guessing one value for all (rev-vdW-DF2 was 30% off, mostly too low, and misses). Without Au and Ag r²SCAN+rVV10's error is 32%, which would miss. The 31 on bare oxides and graphite were 18% off, which passes (rev-vdW-DF2 was 29% off, and misses). The 20 prefactors of desorption were 1.5 decades off, mostly too high, which only just passes, but is no better than guessing one value for all. The 16 free-energy barriers to a first reaction on metals were 26% off, mostly too low, which misses (rev-vdW-DF2 was 26% off, mostly too low, and misses). The 14 free-energy barriers to a layer's decomposition on metals were 51% off, mostly too high, which misses, and is no better than guessing one value for all (rev-vdW-DF2 was 50% off, and misses). The worst was four times too high, in a perfect layer that left its fragments no free site, and 3 more layers gave no value. The 10 chances that a precursor reacts at a collision were 4.2 decades off, too high in 8, which misses, and is no better than guessing one value for all (rev-vdW-DF2 was 4.0 decades off, too high in 8, and misses). About half of those references are our estimates from the dose that saturates a face, whereas the calculation is for its best site. The 12 chances that H₂ or CH₄ reacts at a collision with a metal were 1.6 decades off, too high in 12, which passes (rev-vdW-DF2 was 1.0 decades off, too high in 10, and passes). The 43 full layers' densities were 27% off, which misses. On metals the outcome was right for 42 of 43 molecules that react on heating, and 18 of 27 that leave whole, which misses. Another 5 of its slowest cases hadn't ended. No rate was checked for a precursor of Mo, Ru or Hf, on a native oxide, or for any precursor on a layer.", "In r²SCAN+rVV10, 39 bound states moved by 0.02 eV on average (1% of the binding), and by 0.2 eV at most. The tops of 34 fastest reactions moved by 0.11 eV (11% of the barrier): four were lower by 0.1 to 0.5 eV, and three were higher, the worst by 0.8 and 1.2 eV. Once a slower reaction's top fell by 0.5 eV, which made it the fastest. Both searches share their potentials and their rules for sites, so they can miss the same path.", "Outside the rates, energies are electronic ones, extrapolated to no smearing, with no zero-point, thermal or entropy terms and no spin–orbit coupling. They hold for this slab and coverage, and the slab's size wasn't varied for this case.", "The face is one ideal slab, without steps, defects or impurities other than any that its description names, and it carries one such molecule in each cell.", "These are calculated steps on ideal slabs, and no forecast of whether or where a film grows, even where the methods agree. A rule that we built on such steps called 22 of 50 published cases of selective deposition rightly (44%), where always saying “no selectivity” gets 25.", "The SiOCH slab may not be in its lowest form. "], "doubts": ["This is one patch of 1.5 nm² of one glass, whose sites differ from each other and from other patches'. It has strained small rings, and hollows about 5 Å deep. Its methyls are all on top, where a real low-k film also has them inside, and often pores."], "binding": {"value": {"quantity": "adsorption energy, which is negative where it binds. With its sign turned it's the barrier to desorption, if none lies in the way of adsorption", "eV": {"r²SCAN+rVV10": -0.92, "HSE06-D3(BJ)": -1.27, "optB88-vdW": -1.01, "rev-vdW-DF2": -0.74, "ωB97M-V": -1.15}, "agreement": "The slab's 5 methods with dispersion agree on the sign, and span 0.53 eV, or 58% of r²SCAN+rVV10's value."}, "relaxed_poses_above_the_lowest_in_r²SCAN+rVV10_eV": "0.00, 0.02, 0.02, 0.09, 0.18, 0.31, 0.32. These are the relaxations' own energies, before any search for a lower magnetic state.", "held_by": "2 bonds between its Hf and the face's O and 1 hydrogen bond between its I and the face's H", "shortest_distances_Å": {"its Hf to the face's O": 2.38, "its I to the face's H": 2.56}, "its_most_stretched_bond": "Hf–I, by 7%", "states": {"the surface alone": {"bonded_neighbours_Å": {"O73": "Si75 1.61, Si67 1.63", "O76": "Si67 1.60, Si69 1.62"}, "bader_charges_e": {"O73": -1.67, "O76": -1.67}, "gap_eV": {"r²SCAN+rVV10": 6.29, "HSE06-D3(BJ)": 7.33}, "band_edges_from_the_vacuum_eV": {"r²SCAN+rVV10": {"highest_filled": -7.73, "lowest_empty": -1.43}, "HSE06-D3(BJ)": {"highest_filled": -8.57, "lowest_empty": -1.24}}, "dipole_e_Å": -0.13}, "the free molecule": {"bonded_neighbours_Å": {"Hf110": "I113 2.66, I112 2.66, I114 2.66, I111 2.66"}, "bader_charges_e": {"Hf110": 2.0}, "homo_lumo_gap_eV": {"r²SCAN+rVV10": 3.94, "HSE06-D3(BJ)": 4.58}}, "the bound molecule": {"bonded_neighbours_Å": {"O73": "Si75 1.66, Si67 1.67, Hf110 2.39", "O76": "Si67 1.63, Si69 1.68, Hf110 2.38", "Hf110": "O76 2.38, O73 2.39, I114 2.69, I113 2.70, I112 2.77, I111 2.84"}, "bader_charges_e": {"O73": -1.68, "O76": -1.68, "Hf110": 2.18, "sum over the atoms from the gas": 0.03}, "gap_eV": {"r²SCAN+rVV10": 3.19, "HSE06-D3(BJ)": 3.86}, "dipole_e_Å": -0.91}}, "vibrations": {"method": "r²SCAN+rVV10, harmonic, with imaginary wavenumbers written as negative", "moving_atoms": "HfI4O2Si", "zero_point_energy_less_the_reactants_eV": 0.0, "wavenumbers_per_cm": [974, 894, 736, 724, 577, 449, 415, 368, 347, 195, 186, 175, 135, 86, 74, 72, 66, 59, 48, 42, 36, 28, 23, 16]}, "positions_Å": "Si67 15.41 10.29 13.84; Si69 18.03 11.23 14.44; O73 14.33 9.59 14.89; Si75 13.19 8.50 14.37; O76 16.53 10.67 14.96; Hf110 15.30 10.30 16.96; I111 14.28 12.87 16.29; I112 16.20 7.69 16.88; I113 17.25 11.26 18.55; I114 13.18 9.76 18.52"}, "reactions": [{"sort": "exchange of its I with the face's O–H", "equation": "O–H* + HfI₄ → O–HfI₃* + HI", "reacting_bonds": {"where_the_path's_search_began": "at an OH bonded to one Si, with that group's own hydrogen", "bonds_to_form": ["H107–I111", "Hf110–O106"], "bonds_to_break": ["O106–H107"], "bonds_free_to_break_or_stay": ["Hf110–I111"]}, "outcome": "One saddle was found on the path. The product has a lower form, which a learned potential found and DFT relaxed, and the way to it wasn't calculated.", "values": [{"quantity": "barrier, from the bound molecule to the highest saddle", "eV": {"r²SCAN+rVV10": 0.55, "HSE06-D3(BJ)": 0.63, "optB88-vdW": 0.47, "rev-vdW-DF2": 0.44, "ωB97M-V": 0.77}, "agreement": "The slab's 5 methods with dispersion span 0.33 eV, or 60% of r²SCAN+rVV10's value."}, {"quantity": "energy of the highest saddle, from the reactants apart", "eV": {"r²SCAN+rVV10": -0.37, "HSE06-D3(BJ)": -0.64, "optB88-vdW": -0.54, "rev-vdW-DF2": -0.3, "ωB97M-V": -0.38}, "agreement": "The slab's 5 methods with dispersion agree on the sign, and span 0.34 eV, or 92% of r²SCAN+rVV10's value."}, {"quantity": "reaction energy with all the products on the surface, from the reactants apart", "eV": {"r²SCAN+rVV10": -0.76, "HSE06-D3(BJ)": -1.09, "optB88-vdW": -1.01, "rev-vdW-DF2": -0.71, "ωB97M-V": -0.96}, "agreement": "The slab's 5 methods with dispersion agree on the sign, and span 0.38 eV, or 50% of r²SCAN+rVV10's value."}, {"quantity": "reaction energy with the by-product in the gas, from the reactants apart", "eV": {"r²SCAN+rVV10": -0.38, "HSE06-D3(BJ)": -0.56, "optB88-vdW": -0.53, "rev-vdW-DF2": -0.37, "ωB97M-V": -0.52}, "agreement": "The slab's 5 methods with dispersion agree on the sign, and span 0.19 eV, or 50% of r²SCAN+rVV10's value."}, {"quantity": "the same, with the product in its settled form", "eV": {"r²SCAN+rVV10": -0.56, "HSE06-D3(BJ)": -0.79, "optB88-vdW": -0.74, "rev-vdW-DF2": -0.54, "ωB97M-V": -0.71}, "agreement": "The slab's 5 methods with dispersion agree on the sign, and span 0.25 eV, or 45% of r²SCAN+rVV10's value."}, {"quantity": "desorption energy of the by-product, which includes the surface's relaxation afterwards, with no barrier searched for", "eV": {"r²SCAN+rVV10": 0.38, "HSE06-D3(BJ)": 0.53, "optB88-vdW": 0.48, "rev-vdW-DF2": 0.34, "ωB97M-V": 0.43}, "agreement": "The slab's 5 methods with dispersion agree on the sign, and span 0.19 eV, or 50% of r²SCAN+rVV10's value."}], "states": [{"state": "the path's start", "is": "a minimum", "energy_eV": -0.9, "lengths_Å": {"H107–I111": 2.56, "Hf110–O106": 2.28, "O106–H107": 0.98, "Hf110–I111": 2.78}, "bonded_neighbours_Å": {"O106": "H107 0.98, Si71 1.68, Hf110 2.28", "H107": "O106 0.98", "Hf110": "O106 2.28, I114 2.68, I113 2.69, I112 2.71, I111 2.78", "I111": "Hf110 2.78"}, "bader_charges_e": {"O106": -1.47, "H107": 0.62, "Hf110": 2.12, "I111": -0.55, "sum over the atoms from the gas": 0.04}, "gap_eV": {"r²SCAN+rVV10": 3.42, "HSE06-D3(BJ)": 4.08}, "dipole_e_Å": -0.7}, {"state": "the saddle", "is": "a saddle", "energy_eV": -0.37, "lengths_Å": {"H107–I111": 1.78, "Hf110–O106": 2.01, "O106–H107": 1.38, "Hf110–I111": 3.22}, "angles_deg": {"O106–H107–I111": 152, "Hf110–I111–H107": 49, "H107–O106–Hf110": 91, "I111–Hf110–O106": 68}, "imaginary_wavenumber_per_cm": 588, "bonded_neighbours_Å": {"O106": "Si71 1.65, Hf110 2.01", "H107": "I111 1.78", "Hf110": "O106 2.01, I113 2.68, I114 2.68, I112 2.69, I111 3.22", "I111": "H107 1.78, Hf110 3.22"}, "bader_charges_e": {"O106": -1.45, "H107": 0.29, "Hf110": 2.19, "I111": -0.3}, "gap_eV": {"r²SCAN+rVV10": 3.48, "HSE06-D3(BJ)": 4.15}, "dipole_e_Å": -0.44}, {"state": "the path's end", "is": "a minimum", "energy_eV": -0.76, "lengths_Å": {"H107–I111": 1.62, "Hf110–O106": 1.9, "O106–H107": 3.84, "Hf110–I111": 4.42}, "bonded_neighbours_Å": {"O106": "Si71 1.63, Hf110 1.90", "H107": "I111 1.62", "Hf110": "O106 1.90, I113 2.67, I112 2.68, I114 2.68", "I111": "H107 1.62"}, "bader_charges_e": {"O106": -1.46, "H107": -0.05, "Hf110": 2.21, "I111": 0.08}, "gap_eV": {"r²SCAN+rVV10": 4.0, "HSE06-D3(BJ)": 4.69}, "dipole_e_Å": -0.37}, {"state": "the surface after the step", "is": "a minimum", "lengths_Å": {"Hf110–O106": 1.9}, "bonded_neighbours_Å": {"O106": "Si71 1.63, Hf110 1.90", "Hf110": "O106 1.90, I113 2.67, I114 2.68, I112 2.68"}, "bader_charges_e": {"O106": -1.46, "Hf110": 2.2}, "gap_eV": {"r²SCAN+rVV10": 4.14, "HSE06-D3(BJ)": 4.79}, "band_edges_from_the_vacuum_eV": {"r²SCAN+rVV10": {"highest_filled": -7.03, "lowest_empty": -2.89}, "HSE06-D3(BJ)": {"highest_filled": -7.42, "lowest_empty": -2.63}}, "dipole_e_Å": -0.29}, {"state": "the leaving gas", "is": "a molecule of HI", "lengths_Å": {"H107–I111": 1.61}, "bonded_neighbours_Å": {"H107": "I111 1.61", "I111": "H107 1.61"}, "bader_charges_e": {"H107": -0.06, "I111": 0.06}, "homo_lumo_gap_eV": {"r²SCAN+rVV10": 5.62, "HSE06-D3(BJ)": 6.2}}, {"state": "the settled product", "bonded_neighbours_Å": {"O106": "Si71 1.62, Hf110 1.89", "Hf110": "O106 1.89, I112 2.67, I113 2.68, I114 2.69"}, "bader_charges_e": {"O106": -1.46, "Hf110": 2.21}, "gap_eV": {"r²SCAN+rVV10": 4.16, "HSE06-D3(BJ)": 4.81}, "dipole_e_Å": -0.3}], "vibrations_at_its_top": {"method": "r²SCAN+rVV10, harmonic, with imaginary wavenumbers written as negative", "moving_atoms": "HHfI4O", "zero_point_energy_less_the_reactants_eV": -0.16, "wavenumbers_per_cm": [1169, 842, 631, 507, 259, 212, 209, 185, 123, 114, 64, 61, 56, 54, 41, 37, 27, 16, 15, 12, -551]}, "positions_Å": {"the saddle": "Si71 10.31 0.69 14.46; O106 11.29 0.88 15.77; H107 12.55 1.40 15.54; Hf110 11.75 0.51 17.69; I111 14.21 1.80 16.06; I112 9.34 -0.52 18.30; I113 13.34 -1.55 18.30; I114 11.85 2.59 19.38", "the surface after the step": "Si71 10.30 0.68 14.48; O106 11.15 0.82 15.86; Hf110 11.41 0.45 17.70; I112 9.14 -0.67 18.59; I113 13.45 -1.25 17.97; I114 11.89 2.71 19.06"}}], "rates": {"about": "Rates are by transition-state theory, from each named method's energies on r²SCAN+rVV10's structures, with a value for each temperature. The spread is the range of the methods' logarithms. rev-vdW-DF2 and optB88-vdW are close kin, so their agreement shows little. Gases are ideal, with their translation, rigid rotation, symmetry number and spin. Calculated vibrations are r²SCAN+rVV10's harmonic ones, of the whole molecule and of the surface's light atoms that it engages. A small imaginary one counts as real, and any under 50 cm⁻¹ is raised to that. Every site is taken to cover 0.2 nm², to match the calculated one, to ignore its neighbours and to trap each molecule that strikes it while it's empty. Desorption follows from that by detailed balance. “At once” marks a constant over kT/h, about 10¹³ s⁻¹, where this theory fails and no spread is given. A reaction's rate is how fast an unreacted site is converted for good, if that were its only reaction. A product can fall back until its by-product leaves, or until a further step uses it up, which is assumed to take a second. Only the time that a site spends unreacted is counted, so a rate can exceed that step's. The rate includes the wait for a molecule, so it can't exceed the collisions, and methods that all reach that limit may still differ on the barrier. Tunnelling, other conformers and a weakly bound molecule's free gliding are left out, so the spread isn't the whole error. These are single steps on an ideal face, and not rates of growth.", "celsius": [150, 250, 350, 450], "gas_pressure_Pa": 10, "log10_collisions_with_a_site_per_second": [4.0, 3.9, 3.9, 3.9], "the_whole_molecule": {"vibrations": "calculated", "entropy_of_adsorption_J_per_mol_K_at_250_C_and_1_bar": -194, "desorption": {"log10_prefactor_per_second_at_250_C": 17.8, "arrhenius_activation_energy_eV_at_250_C": {"r²SCAN+rVV10": 0.81, "rev-vdW-DF2": 0.64, "optB88-vdW": 0.91, "HSE06-D3(BJ)": 1.17, "ωB97M-V": 1.05}, "log10_rate_constant_per_second": {"r²SCAN+rVV10": [8.1, 10.0, 11.2, 12.1], "rev-vdW-DF2": [10.2, 11.7, 12.7, "at once"], "optB88-vdW": [7.0, 9.1, 10.5, 11.5], "HSE06-D3(BJ)": [3.9, 6.6, 8.4, 9.7], "ωB97M-V": [5.4, 7.8, 9.4, 10.5], "spread": [6.3, 5.1, 4.3, null]}}, "log10_share_of_sites_taken_if_it_did_not_react": {"r²SCAN+rVV10": [-4.1, -6.1, -7.3, -8.2], "rev-vdW-DF2": [-6.2, -7.8, -8.8, -9.5], "optB88-vdW": [-3.0, -5.1, -6.6, -7.6], "HSE06-D3(BJ)": [-0.3, -2.7, -4.5, -5.8], "ωB97M-V": [-1.4, -3.8, -5.5, -6.6], "spread": [5.9, 5.1, 4.3, 3.7]}}, "reactions": [{"equation": "O–H* + HfI₄ → O–HfI₃* + HI", "vibrations": "calculated", "over_its_transition_state_from_the_bound_molecule": {"log10_prefactor_per_second_at_250_C": 12.5, "arrhenius_activation_energy_eV_at_250_C": {"r²SCAN+rVV10": 0.39, "rev-vdW-DF2": 0.29, "optB88-vdW": 0.32, "HSE06-D3(BJ)": 0.47, "ωB97M-V": 0.62}, "log10_rate_constant_per_second": {"r²SCAN+rVV10": [7.9, 8.8, 9.4, 9.8], "rev-vdW-DF2": [9.1, 9.8, 10.2, 10.6], "optB88-vdW": [8.8, 9.5, 10.0, 10.3], "HSE06-D3(BJ)": [6.9, 8.0, 8.7, 9.2], "ωB97M-V": [5.2, 6.6, 7.5, 8.2], "spread": [3.9, 3.2, 2.7, 2.4]}}, "log10_reverse_rate_constant_per_second": {"r²SCAN+rVV10": [7.2, 7.9, 8.4, 8.8], "rev-vdW-DF2": [6.9, 7.7, 8.2, 8.6], "optB88-vdW": [6.2, 7.1, 7.8, 8.2], "HSE06-D3(BJ)": [6.5, 7.4, 8.0, 8.4], "ωB97M-V": [4.9, 6.1, 6.9, 7.5], "spread": [2.3, 1.8, 1.5, 1.3]}, "desorption_of_its_by_product": {"log10_prefactor_per_second_at_250_C": 13.9, "arrhenius_activation_energy_eV_at_250_C": {"r²SCAN+rVV10": 0.29, "rev-vdW-DF2": 0.25, "optB88-vdW": 0.39, "HSE06-D3(BJ)": 0.44, "ωB97M-V": 0.34}, "log10_rate_constant_per_second": {"r²SCAN+rVV10": [10.4, 11.1, 11.5, 11.8], "rev-vdW-DF2": [10.8, 11.4, 11.8, 12.0], "optB88-vdW": [9.2, 10.1, 10.7, 11.1], "HSE06-D3(BJ)": [8.7, 9.7, 10.3, 10.8], "ωB97M-V": [9.8, 10.6, 11.1, 11.4], "spread": [2.1, 1.7, 1.5, 1.2]}}, "log10_chance_that_a_colliding_molecule_reacts_before_it_leaves": {"r²SCAN+rVV10": [-0.4, -1.3, -1.9, -2.3], "rev-vdW-DF2": [-1.1, -1.9, -2.5, -2.8], "optB88-vdW": [0.0, -0.1, -0.6, -1.1], "HSE06-D3(BJ)": [0.0, 0.0, -0.2, -0.6], "ωB97M-V": [-0.4, -1.2, -1.8, -2.3], "spread": [1.1, 1.9, 2.3, 2.2]}, "log10_rate_per_site_per_second": {"r²SCAN+rVV10": [3.6, 2.7, 2.0, 1.6], "rev-vdW-DF2": [2.9, 2.0, 1.5, 1.1], "optB88-vdW": [4.0, 3.8, 3.3, 2.7], "HSE06-D3(BJ)": [4.0, 3.9, 3.7, 3.3], "ωB97M-V": [3.6, 2.7, 2.1, 1.6], "spread": [1.1, 1.9, 2.2, 2.2]}}]}, "run_times": ["placing of the adsorbate's starts, by geometry alone: 3 s on 4 vCPUs (AMD EPYC).", "relaxations with a learned potential, and not DFT, 2 runs (114 atoms): 2 to 27 s each on one shared H100.", "anneals by molecular dynamics, and relaxations with a learned potential, and not DFT, 2 runs (112 to 114 atoms): 41 to 64 s each on one shared H100.", "search for poses with the learned potential PET-MAD-S 1.6.0 and D3 (114 atoms): 1,390 s on 16 vCPUs (AMD EPYC).", "r²SCAN+rVV10 relaxation, with the learned potential PET-MAD choosing the steps, 12 runs (109 to 114 atoms): 37 to 126 s each on 16 vCPUs (AMD EPYC, Intel Xeon).", "r²SCAN+rVV10 single point, with a search for lower electronic states, 9 runs (109 to 114 atoms): 43 to 100 s each on 16 vCPUs (AMD EPYC).", "r²SCAN+rVV10 relaxation of a molecule in the DFT code, with the learned potential PET-MAD choosing the steps, 2 runs (2 to 5 atoms): 18 to 25 s each on 8 vCPUs (AMD EPYC).", "r²SCAN+rVV10 single point of a molecule in the DFT code, with a search for lower electronic states, 2 runs (2 to 5 atoms): 25 to 34 s each on 8 vCPUs (AMD EPYC).", "search for the step's paths with the learned potential PET-MAD and D3(BJ) (114 atoms): 1,329 s on 32 vCPUs (AMD EPYC).", "first guesses at the step's saddles with the learned potential PET-MAD and D3(BJ) (114 atoms): 330 s on 16 vCPUs (Intel Xeon).", "searches for saddles and their ends with a learned potential, and not DFT, 3 runs (114 atoms): 15 to 109 s each on one shared H100.", "turning groups about their bonds, with no energies: 3 s on 4 vCPUs (Intel Xeon).", "checks of the proposed structures with the learned potential PET-MAD and D3(BJ) (114 atoms): 300 s on 8 vCPUs (Intel Xeon).", "r²SCAN+rVV10 search for saddles and their ends in the DFT code, with the learned potential PET-MAD choosing the steps (114 atoms): 486 s on 32 vCPUs (Intel Xeon).", "rev-vdW-DF2 single point, with a search for lower electronic states, 3 runs (109 to 114 atoms): 36 to 126 s each on 16 vCPUs (AMD EPYC, Intel Xeon).", "optB88-vdW single point, with a search for lower electronic states, 3 runs (109 to 114 atoms): 33 to 49 s each on 16 vCPUs (AMD EPYC).", "HSE06-D3(BJ) single point, with a search for lower electronic states, 2 runs (112 to 114 atoms): 14 to 15 s each on one H100.", "ωB97M-V single point, with a search for lower electronic states, 2 runs (112 to 114 atoms): 32 to 33 s each on one H100.", "rev-vdW-DF2 single point of a molecule in the DFT code, with a search for lower electronic states, 2 runs (2 to 5 atoms): 20 to 27 s each on 8 vCPUs (AMD EPYC).", "optB88-vdW single point of a molecule in the DFT code, with a search for lower electronic states, 2 runs (2 to 5 atoms): 27 to 61 s each on 8 vCPUs (AMD EPYC, Intel Xeon).", "HSE06-D3(BJ) single point of a molecule in the DFT code, with a search for lower electronic states (5 atoms): 12 s on one H200.", "ωB97M-V single point of a molecule in the DFT code, with a search for lower electronic states (5 atoms): 14 s on one H200.", "HSE06-D3(BJ) single point of a molecule in the DFT code, with a search for lower electronic states (2 atoms): 32 s on 8 vCPUs (AMD EPYC).", "ωB97M-V single point of a molecule in the DFT code, with a search for lower electronic states (2 atoms): 67 s on 8 vCPUs (AMD EPYC).", "HSE06-D3(BJ) single point, with a search for lower electronic states (109 atoms): 15 s on one H200.", "ωB97M-V single point, with a search for lower electronic states (109 atoms): 31 s on one H200.", "rev-vdW-DF2 single points on 4 structures in the DFT code, with a search for lower electronic states (114 atoms): 237 s on 16 vCPUs (AMD EPYC).", "optB88-vdW single points on 4 structures in the DFT code, with a search for lower electronic states (114 atoms): 226 s on 16 vCPUs (AMD EPYC).", "HSE06-D3(BJ) single points on 4 structures in the DFT code, with a search for lower electronic states (114 atoms): 54 s on one H100.", "ωB97M-V single points on 4 structures in the DFT code, with a search for lower electronic states (114 atoms): 151 s on one H100.", "r²SCAN+rVV10 force constants by finite differences in the DFT code, 6 runs (109 to 114 atoms): 136 to 733 s each on 16 vCPUs (AMD EPYC).", "r²SCAN+rVV10 force constants by finite differences in the DFT code, 2 runs (2 to 5 atoms): 134 to 160 s each on 8 vCPUs (AMD EPYC, Intel Xeon)."]}